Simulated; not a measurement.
{"formula": "BaLaFeTiO6", "space_group": "F-43m", "property": "band gap", "method": {"name": "HSE06, without phonons or spin–orbit coupling", "program": "dft", "known_error": "In our tests on 44 magnetic insulators of 3d metals, HSE06 missed the measured gap, mostly an edge of absorption, by 0.7 eV on average, and was usually too wide."}, "notes": ["Whether the gap is direct is judged in the zone of the magnetic cell, which is twice as large as the crystal's primitive cell and folds its bands.", "Excitations within a partly filled d shell can absorb light far below this gap.", "The remaining notes are on the crystal's structure and ground state.", "r²SCAN+U can choose the wrong magnetic order, or give one to a crystal that really has none."], "structure": {"cell": {"a": 7.931}, "sites": [["Ba", "4a", 0, 0, 0], ["La", "4b", 0.5, 0.5, 0.5], ["Fe", "4c", 0.25, 0.25, 0.25], ["Ti", "4d", 0.75, 0.75, 0.75], ["O", "24g", 0.5034, 0.25, 0.25]], "relaxed_in": "r²SCAN+U (U = 2.5 eV on Fe and 1.4 eV on Ti)", "starting_structure": "a calculated one from the Materials Project"}, "values": {"band_gap_eV": 3.35, "gap_type": "indirect", "least_direct_gap_eV": 3.39, "sizes_of_the_largest_moments_within_atomic_spheres_μB": {"Fe": 4.03}}, "ground_state": {"method": "r²SCAN+U", "program": "dft", "energy_above_hull_meV_per_atom": 51, "band_gap_eV": 2.45, "magnetic_order": "antiferromagnetic"}, "run_times": {"this_property": ["HSE06 single point (20 atoms, 32 k-points, spin-polarised): 56 s on 16 vCPUs (AMD EPYC)."]}}